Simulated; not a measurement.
{"formula": "Ba2CaSe3", "space_group": "P-3m1", "property": "phonon spectrum", "method": {"name": "harmonic phonons by finite displacements in r²SCAN+rVV10", "program": "The DFT code for the forces and phonopy 4.13 for the interpolation, with our own scripts for the force constants and sums", "known_error": "In our tests of r²SCAN on insulators without moments, the highest optical frequency at Γ, without any longitudinal shift, was typically 1.3% from the measured one (91 crystals) and the entropy at 298 K 1.2% (62), with nine in ten within about 6 and 4%, but one soft polar mode was 30% too low."}, "notes": ["The force constants are from frozen waves at 4 distinct wavevectors, on a superlattice that is at least 9 Å across.", "The LO–TO splitting is from Born charges and ε∞ found by perturbation theory with r²SCAN.", "The optical frequencies at Γ are without the shift of the longitudinal modes.", "On a superlattice under 10 Å across the displacements may be off by 5% or more, since it has few of the long waves on which they rest.", "The sums over the modes are given whether or not the crystal survives to each temperature, and leave out anharmonicity and thermal expansion.", "An instability between the calculated wavevectors could be missed, as could a weak one to a uniform strain.", "The Debye temperature is that of a Debye spectrum with the same mean frequency, and can lie far from the usual one, which rests on the sound waves.", "The dispersion's lines are in the reciprocal axes of the conventional cell, and run from Γ up to the wave that doubles the primitive cell. A point with * is interpolated, which is least sure for the lowest branches, and can make a real mode imaginary. At ζ = 0 the longitudinal modes have their shift for that direction. On a superlattice under 10 Å across, a low mode with * can be off by half or more, as one was in our test of HfVGe.", "The remaining notes are on the crystal's structure and ground state.", "The gap in r²SCAN+rVV10 is typically 20 to 30% too narrow, by our tests."], "values": {"has_imaginary_modes": false, "highest_frequency_cm-1": 233, "optical_frequencies_at_gamma_cm-1": [65, 65, 83, 83, 102, 111, 115, 115, 117, 117, 136, 150, 150, 166, 218], "highest_longitudinal_frequency_at_gamma_cm-1": 233, "frequencies_at_zone_boundary_cm-1": {"A": [36, 36, 43, 43, 53, 64, 92, 92, 112, 112, 118, 118, 147, 150, 150, 152, 183, 233], "L": [57, 69, 72, 76, 91, 97, 104, 111, 112, 121, 128, 131, 135, 137, 146, 146, 155, 192], "M": [57, 58, 72, 81, 89, 102, 102, 115, 118, 119, 124, 127, 135, 138, 147, 147, 155, 191]}, "dispersion_cm-1": {"(ζ, 0, 0)": {"ζ = 0": [0, 0, 0, 65, 65, 83, 84, 102, 111, 115, 117, 117, 126, 136, 150, 166, 210, 218], "ζ = 1/8*": [28, 28, 43, 64, 67, 82, 86, 109, 109, 111, 119, 120, 132, 135, 150, 160, 207, 210], "ζ = 1/4*": [49, 52, 64, 71, 75, 83, 94, 108, 111, 121, 122, 125, 132, 141, 146, 149, 186, 204], "ζ = 3/8*": [57, 61, 69, 75, 83, 100, 101, 111, 115, 121, 124, 126, 134, 137, 145, 147, 164, 196], "ζ = 1/2": [57, 58, 72, 81, 89, 102, 102, 115, 118, 119, 124, 127, 135, 138, 147, 147, 155, 191]}, "(ζ, ζ, 0)": {"ζ = 0": [0, 0, 0, 65, 65, 83, 84, 102, 111, 115, 117, 117, 126, 136, 150, 166, 210, 218], "ζ = 1/6*": [53, 62, 68, 72, 76, 89, 97, 104, 112, 122, 124, 125, 134, 138, 142, 150, 183, 198], "ζ = 1/4*": [66, 68, 75, 81, 83, 102, 106, 107, 120, 120, 123, 130, 132, 134, 140, 151, 168, 180], "ζ = 1/3*": [68, 68, 77, 85, 85, 106, 107, 116, 116, 125, 125, 128, 132, 135, 135, 161, 163, 163], "ζ = 1/2": [57, 58, 72, 81, 89, 102, 102, 115, 118, 119, 124, 127, 135, 138, 147, 147, 155, 191]}, "(0, 0, ζ)": {"ζ = 0": [0, 0, 0, 65, 65, 83, 83, 102, 115, 115, 117, 117, 119, 150, 150, 166, 181, 233], "ζ = 1/8*": [10, 10, 15, 63, 63, 85, 85, 96, 115, 115, 117, 117, 125, 150, 150, 165, 181, 233], "ζ = 1/4*": [20, 20, 29, 57, 57, 85, 88, 88, 113, 113, 118, 118, 133, 150, 150, 162, 182, 233], "ζ = 3/8*": [30, 30, 43, 49, 49, 73, 91, 91, 112, 112, 118, 118, 141, 150, 150, 157, 183, 233], "ζ = 1/2": [36, 36, 43, 43, 53, 64, 92, 92, 112, 112, 118, 118, 147, 150, 150, 152, 183, 233]}}, "density_of_states": {"bin_width_cm-1": 20, "percent_of_modes": [0, 1, 6, 16, 12, 19, 24, 12, 4, 5, 2, 0]}, "mean_frequency_cm-1": 114, "mean_frequency_by_element_cm-1": {"Ba": 91, "Ca": 155, "Se": 115}, "debye_temperature_of_the_mean_frequency_K": 219, "widest_gap_cm-1": 0, "zero_point_energy_meV_per_atom": 21.2, "vibrational_free_energy_meV_per_atom": {"50 K": 20, "100 K": 14, "200 K": -12, "298 K": -50, "600 K": -210, "1000 K": -483}, "vibrational_entropy_J_per_K_mol_atoms": {"50 K": 5.9, "100 K": 17.0, "200 K": 32.2, "298 K": 41.8, "600 K": 59.0, "1000 K": 71.6}, "isochoric_heat_capacity_J_per_K_mol_atoms": {"50 K": 11.5, "100 K": 19.8, "200 K": 23.5, "298 K": 24.3, "600 K": 24.8, "1000 K": 24.9}, "isochoric_specific_heat_at_298_K_J_per_g_K": 0.264, "mean_on_site_force_constant_N_per_m": {"Ba": 76, "Ca": 60, "Se": 66}, "rms_displacement_along_one_axis_at_298_K_Å": {"Ba": 0.098, "Ca": 0.105, "Se": 0.1}, "rms_displacement_along_one_axis_at_0_K_Å": {"Ba": 0.039, "Ca": 0.054, "Se": 0.045}, "rms_displacement_by_axis_at_298_K_Å": {"Ba": {"c": 0.101, "perpendicular to c": 0.097}, "Ca": {"c": 0.1, "perpendicular to c": 0.107}, "Se": {"c": 0.1, "perpendicular to c": 0.1}}}, "structure": {"cell": {"a": 4.502, "c": 11.091}, "sites": [["Ba", "2d", "1/3", "2/3", 0.322], ["Ca", "1a", 0, 0, 0], ["Se", "1b", 0, 0, 0.5], ["Se", "2d", "1/3", "2/3", 0.856]], "relaxed_in": "r²SCAN+rVV10", "starting_structure": "a calculated one from the Open Quantum Materials Database"}, "ground_state": {"method": "r²SCAN+rVV10", "program": "dft", "energy_above_hull_meV_per_atom": 37, "magnetic_order": "none"}, "notes_on_the_results": {"notes": ["The zone's boundary is listed only where a wave doubles the cell. The softest mode there has 68% of its kinetic energy on Ba and 32% on Se, and moves the atoms mostly perpendicular to c.", "The spectrum has no gap wider than 6 cm⁻¹."]}, "run_times": {"this_property": ["r²SCAN+rVV10 single point (6 atoms, 192 k-points): 13 s on 4 vCPUs (AMD EPYC).", "r²SCAN+rVV10 single point, 25 runs: from 9 s (6 atoms, 192 k-points) to 22 s (12 atoms, 96 k-points) on 16 vCPUs (AMD EPYC), summing to 6.1 min.", "r²SCAN DFPT permittivity and Born charges with their ground state (6 atoms, 72 k-points, further k-points of its own for the field's response): 51 s on 4 vCPUs (AMD EPYC).", "phonopy, phonon spectrum and thermal properties from given force constants (6 atoms): 3 s on 4 vCPUs (AMD EPYC).", "phonopy, phonon density of states from given force constants (6 atoms): 2 s on 4 vCPUs (AMD EPYC).", "phonopy, phonon dispersion from given force constants (6 atoms): 2 s on 4 vCPUs (AMD EPYC).", "Together these used 1.7 vCPU-hours."]}}